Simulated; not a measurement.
{"formula": "V2SiO5", "space_group": "Fddd", "property": "a calculation that gave no result", "of": {"calculation": "a slab", "settings": {"faces": 3, "most_electrons": 3000, "hybrid_electrons": 1650, "states": true, "thickness": 12, "hybrid": true}, "face": "(1 1 3)", "cut": "1 of 2"}, "method": {"name": "a slab, for the crystal as relaxed in r²SCAN+U (U = 1 eV on V)", "program": "dft"}, "notes": ["The remaining notes are on the crystal's structure and ground state.", "In our tests on oxides, the gap in r²SCAN with a U missed measured ones by 0.5 eV on average, and was about as often too wide as too narrow.", "r²SCAN+U can choose the wrong magnetic order, or give one to a crystal that really has none.", "With a U, an order of the d orbitals can distort a crystal far more than it really does."], "structure": {"origin_choice": 2, "cell": {"a": 7.503, "b": 7.689, "c": 12.447}, "sites": [["V", "16c", 0, 0, 0], ["Si", "8b", 0.125, 0.125, 0.625], ["O", "8a", 0.125, 0.125, 0.125], ["O", "32h", 0.003, 0.0004, 0.3042]], "relaxed_in": "r²SCAN+U (U = 1 eV on V)", "starting_structure": "a calculated one from the Alexandria database"}, "ground_state": {"method": "r²SCAN+U", "program": "dft", "energy_above_hull_meV_per_atom": 0, "magnetic_order": "antiferromagnetic"}, "notes_on_the_results": {"notes": ["The slab of (1 1 3) gave no values. A run needed more time or memory than it was given.", "The remaining notes are on the crystal's structure and ground state.", "The crystal's relaxation began in space group I4_1/amd with 16 atoms in the primitive cell, and didn't keep that symmetry."]}, "run_times": {"this_calculation": ["The learned potential PET-OMat, first guess at the structure, which DFT may not use (16 atoms): 9 s on 4 vCPUs (AMD EPYC).", "The learned potential PET-OMat, screening and relaxations of candidate slabs, 3 runs (at most 96 atoms): from 78 s (1 face) to 6.9 min (12 faces) on 16 vCPUs (Intel Xeon), summing to 9.7 min.", "r²SCAN+U relaxation in a fixed cell, 7 runs (spin-polarised): from 24 s (16 atoms, 72 k-points, 5 steps) to 5.5 min (96 atoms, 9 k-points, cell with vacuum, 7 steps) on 16 vCPUs (AMD EPYC), summing to 16 min.", "r²SCAN+U single point, 2 runs (16 atoms, spin-polarised): 13 s (4×4×4 k-mesh) and 17 s (72 k-points) on 4 vCPUs (AMD EPYC).", "r²SCAN+U single point, 7 runs (spin-polarised): from 8 s (16 atoms, 6×6×6 k-mesh) to 1.9 min (96 atoms, 9 k-points, cell with vacuum) on 16 vCPUs (AMD EPYC), summing to 7.0 min.", "r²SCAN+U single point with band energies, 2 runs (spin-polarised, cell with vacuum): 2.4 min (48 atoms, 36 k-points, bands at 38 k-points) and 3.9 min (96 atoms, 9 k-points, bands at 20 k-points) on 16 vCPUs (AMD EPYC).", "r²SCAN+U single point with band energies (16 atoms, 45 k-points, bands at 1 k-point, spin-polarised): 9 s on 4 vCPUs (AMD EPYC).", "HSE06 single point with band energies (16 atoms, 45 k-points, bands at 1 k-point, spin-polarised): 38 s on 16 vCPUs (AMD EPYC).", "HSE06 single point, 2 runs (spin-polarised, cell with vacuum): 23 min (32 atoms, 9 k-points) and 98 min (64 atoms, 4 k-points) on 16 vCPUs.", "r²SCAN+U single point, with its SCF unconverged, 2 runs (96 atoms, 8 k-points, spin-polarised, cell with vacuum): 33 to 45 min each on 16 vCPUs.", "r²SCAN+U single point, unfinished, 2 runs (96 atoms, 8 k-points, spin-polarised, cell with vacuum): 5.0 h each on 32 vCPUs (AMD EPYC).", "Together these used 384 vCPU-hours."]}}